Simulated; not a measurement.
{"formula": "Ba3H5Cl", "space_group": "Cmcm", "property": "Bader charges", "method": {"name": "r²SCAN, with Bader's analysis of the density", "program": "our DFT code", "known_error": "In our tests on over 100 crystals, our DFT code's and VASP's mean charges of an element differed by 0.01 e in the median, and by about 0.3 e at most, in perchlorates, where our DFT code's match a calculation with all the electrons."}, "notes": ["A Bader charge is not an oxidation state: in a salt it's usually smaller, and in an alloy it also counts how the atoms share the space.", "Our own script averages the atoms' charges, and gives any maximum of the density on a bond between two like atoms of a non-metal or metalloid to those atoms.", "The remaining notes are on the crystal's structure and ground state.", "The gap in r²SCAN is typically 20 to 30% too narrow, by our tests."], "structure": {"cell": {"a": 4.307, "b": 14.401, "c": 12.18}, "sites": [["Ba", "4c", 0, 0.0841, 0.25], ["Ba", "8f", 0, 0.3765, 0.0477], ["H", "4a", 0, 0, 0], ["H", "8f", 0, 0.1926, 0.0677], ["H", "8f", 0, 0.458, 0.6406], ["Cl", "4c", 0, 0.8532, 0.25]], "relaxed_in": "r²SCAN", "starting_structure": "a calculated one from the Alexandria database"}, "values": {"mean_charges_e": {"Ba": 1.47, "H": -0.71, "Cl": -0.84}, "mean_basin_volumes_Å3": {"Ba": 27.9, "H": 13.8, "Cl": 36.4}}, "ground_state": {"method": "r²SCAN", "program": "our DFT code", "energy_above_hull_meV_per_atom": 30, "magnetic_order": "none"}, "run_times": {"this_property": ["Our DFT code, r²SCAN single point with Bader charges (18 atoms, 108 k-points): 11 s on 4 vCPUs (AMD EPYC)."]}}